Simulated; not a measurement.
{"formula": "BN", "space_group": "Fmm2", "property": "spin–orbit splittings at the band edges", "method": {"name": "r²SCAN with spin–orbit coupling", "program": "dft", "known_error": "In our tests on 11 semiconductors with no atom heavier than tellurium, r²SCAN's split-off energies were typically 5% under the measured ones (in Carrier and Wei, arXiv:cond-mat/0403409), while its gaps are usually too narrow, and its spin splittings have had only one test against measurement (Sakano et al., arXiv:1205.3005)."}, "notes": ["The bands, and so the gap, were made self-consistent with spin–orbit coupling, with no atom moved.", "Coordinates of k are in the reciprocal axes of the conventional cell.", "The remaining notes are on the crystal's structure and ground state.", "The gap in r²SCAN+rVV10 is typically 20 to 30% too narrow, by our tests."], "structure": {"cell": {"a": 2.502, "b": 6.586, "c": 4.327}, "sites": [["B", "4a", 0, 0, 0], ["N", "4a", 0, 0, 0.3335]], "relaxed_in": "r²SCAN+rVV10", "starting_structure": "a calculated one from the Materials Project"}, "values": {"r²SCAN_gap_without_the_coupling_eV": 3.94, "r²SCAN_gap_with_the_coupling_eV": 3.94, "valence_top_at": "near k = (0.27, 0, 1)", "conduction_bottom_at": "zone-boundary point k = (0, 1, 1)", "valence_spin_splitting_meV": 0, "conduction_spin_splitting_meV": 0, "conduction_spin_splitting_coefficient_α_eV_Å": "under 0.05"}, "measured": ["Measured on BN (hexagonal, P63/mmc): band gap 5.97 eV (bulk).", "Measured on BN (hexagonal, P63/mmc): band gap 6.0 eV.", "Measured on BN (h-BN, P63/mmc): band gap 5.9 eV (approximate)."], "ground_state": {"method": "r²SCAN+rVV10", "program": "dft", "energy_above_hull_meV_per_atom": 0, "magnetic_order": "none"}, "notes_on_the_results": {"notes": ["Without the coupling, neither edge is a threefold level that lies clear of the other bands, so no split-off energy is given.", "Spins at the valence edge: the band's two branches lie within 1 meV of each other. The edge is a valley away from the k-points at which time reversal makes them meet, so it has no Rashba coefficient.", "Spins at the conduction edge: the band's two branches lie within 1 meV of each other. Near the zone-boundary point k = (0, 1, 1) they have no splitting that is linear in k, or one with a coefficient under 0.05 eV Å."]}, "run_times": {"this_property": ["r²SCAN single point, 2 runs (2 atoms): 2 s (480 k-points) and 3 s (1,920 k-points) on 4 vCPUs (Intel Xeon).", "r²SCAN single point with band energies, 2 runs (2 atoms, 480 k-points): 1 s (bands at 18 k-points) and 3 s (bands at 499 k-points) on 4 vCPUs (Intel Xeon).", "r²SCAN+SOC single point with band energies (2 atoms, 480 k-points, with a search for the band edges): 9 s on 4 vCPUs (Intel Xeon).", "Together these used 72 vCPU-seconds."]}}